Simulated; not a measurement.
{"material": "amorphous SiO₂/largely crystalline HfO₂ with an oxide layer of Ti", "family": "dipole layers between amorphous silica and largely crystalline hafnia", "design": {"dopant": "Ti", "codopant": null, "share": 50}, "added_cations_1e14_per_cm2": {"Ti": 7.26}, "method": "Learned potentials made this structure. NEP89 quenched the two films, and PET-MAD relaxed them, and then, with every mass set to 25 u, melted the middle of the stack at 5000 K, held it at 3200 K for 4.5 ps, cooled it to 1400 K in 9 ps and then to 100 K, and relaxed it. r²SCAN at 500 eV (PAW, Γ point, dipole correction) then relaxed it for up to 12 steps, towards 0.12 eV/Å. Atoms tagged 0 stayed where the potentials put them, and those tagged 2 moved as one body. The undoped stacks' and crystalline oxides' values were calculated beforehand in the DFT code, with the same PAW files. A threshold shift is the vacuum step of a blank, which is the same stack with a layer of HfO₂, less this stack's.", "check_against_measurements": "This method missed its check: for six elements, differences between mean shifts were 0.32 V off, where 0.25 was allowed and predicting no change gives 0.44. That supports a large change's direction, and not its size. The other quantities are unchecked. Measured with Ti alone, in other stacks: about +0.25 V for 1 nm of its oxide (Maeng et al., Applied Physics Letters 96, 082905, 2010).", "limits": "There is no silicon channel, gate metal or fixed charge, and the layer was put at the interface by hand. The potentials have no explicit long-range electrostatics. PET-MAD's energies favour large dipoles more than r²SCAN's do, so it probably exaggerates differences between layers. The slab's free faces can set its gap. The melt's height is fixed by an assumed volume for each oxide, which the added thickness mostly repeats.", "note": "This is one small glass. Its step scatters from glass to glass by 0.6 to 1.2 V, depending on the layer, so only the mean of many is a prediction. A state's shares are as the DFT code divides it among the atoms, and another division would give other shares.", "zero_of_the_shifts": "The blank only adds HfO₂ to HfO₂, which should shift nothing, yet its vacuum step lies 0.26 ± 0.05 V from that of the stack with no layer, for an unknown cause. So the zero of these shifts is unsure by about that much, and those from the blank were mostly more negative than the measured ones. This layer's mean shift is negative from the blank and positive from the stack with no layer, so the calculation doesn't show which way it moves a threshold.", "threshold_shift_of_all_cells_V": {"mean": -0.029, "standard_error": 0.062, "cells": 127, "mean_from_the_stack_with_no_layer": 0.234}, "r2SCAN": {"vacuum_step_hafnia_less_silica_eV": -1.337, "slab_gap_eV": 2.785, "highest_filled_state_shares": {"Si": 0.0, "O": 0.95, "Hf": 0.05, "Ti": 0.0}, "lowest_empty_state_shares": {"Si": 0.0, "O": 0.2, "Hf": 0.04, "Ti": 0.76}, "threshold_shift_V": -0.684, "largest_force_left_eV_per_angstrom": 0.079, "dopants": {"Ti": {"effective_coordination_number": 4.29, "oxygen_bond_angstrom": 1.866, "share_of_its_oxygens_on_Si": 0.31, "share_of_its_oxygens_on_Hf": 0.46}}, "Si_O_Si_bridges": 43, "oxygens_on_one_Si": 10, "O_O_bonds": 0}, "structure_from_the_learned_potentials": {"cell_angstrom": [10.5, 10.5, 29.0], "elements": "Si O O Si O O Si O O O O O O O O O O O Si Si O Si O O O O Si Si O O Si O O Si Si O Si O Si Si O O O O Si Si O O O O O O O Si Si O O O Si Si Si O O Si O O O Si O O O Si O Hf Hf O Hf O O O Hf O O Hf O O O O O O Hf Hf Hf O O O O Hf O Hf Hf O O Hf Hf O O Hf O Hf Hf O Hf O Hf O Hf O O O O O Hf O O Hf O O O Hf O O O O O O O O O O O Hf O Hf O Ti O O O O Ti Ti O O O Ti Ti O O O O O Ti Ti O O O Ti", "tags": "110110010111001001101111011001000100010100000111100100100011011010001010111222122112212221121211222211121221122221121111221122121121211221221112111111111111111111111111", "positions_angstrom": [[2.794, 9.556, 11.048], [3.569, 6.949, 9.592], [6.627, 9.704, 5.443], [9.514, 1.73, 11.756], [7.582, 5.938, 12.446], [6.718, 4.893, 7.637], [4.509, 2.993, 8.35], [5.902, 2.88, 9.157], [7.6, 8.615, 7.735], [2.532, 2.453, 13.548], [5.151, 6.17, 11.495], [6.879, 9.834, 10.172], [5.556, 5.339, 5.3], [1.045, 4.351, 5.96], [3.948, 9.851, 9.941], [8.348, 3.036, 8.3], [1.243, 9.675, 5.574], [7.248, 4.748, 10.245], [0.838, 5.859, 11.117], [0.204, 8.68, 6.35], [3.288, 8.2, 11.816], [7.278, 10.144, 11.724], [0.355, 1.499, 12.622], [0.555, 7.041, 10.047], [4.457, 6.346, 7.419], [8.594, 2.942, 12.336], [3.656, 6.742, 11.187], [7.862, 9.688, 6.52], [9.864, 2.401, 6.263], [0.328, 4.509, 10.41], [4.021, 10.445, 8.46], [7.293, 3.114, 5.852], [2.915, 6.08, 5.326], [0.729, 3.038, 9.903], [3.371, 5.82, 8.482], [4.822, 3.277, 6.77], [7.117, 3.914, 8.88], [8.722, 0.351, 11.772], [1.555, 5.878, 6.216], [6.741, 6.083, 11.051], [3.652, 4.265, 8.899], [3.831, 10.454, 5.339], [1.917, 5.953, 7.797], [3.85, 1.557, 8.549], [6.113, 4.17, 6.298], [1.926, 1.698, 12.255], [7.063, 7.26, 9.995], [0.053, 6.034, 12.527], [6.297, 0.633, 12.568], [1.891, 1.73, 6.192], [5.171, 9.845, 7.478], [1.983, 2.494, 10.817], [8.015, 0.734, 7.008], [0.844, 2.901, 6.697], [6.29, 6.15, 16.276], [9.223, 9.119, 5.842], [2.683, 10.059, 7.624], [0.941, 3.118, 8.31], [0.246, 8.546, 9.538], [7.667, 8.627, 9.381], [2.395, 0.167, 6.137], [2.438, 5.693, 11.422], [7.409, 8.752, 12.57], [8.362, 2.306, 6.829], [1.326, 9.457, 10.34], [4.749, 7.971, 5.42], [0.517, 7.113, 5.959], [4.431, 6.442, 5.805], [9.194, 8.805, 9.895], [0.293, 8.938, 7.957], [9.984, 2.059, 10.24], [5.069, 9.499, 5.879], [9.686, 4.516, 17.572], [6.485, 2.125, 19.511], [6.452, 9.013, 19.465], [3.664, 9.142, 21.881], [4.782, 7.393, 22.17], [6.147, 0.39, 23.642], [1.683, 3.976, 18.218], [3.663, 5.647, 21.881], [4.78, 0.392, 22.167], [7.898, 1.873, 17.994], [2.628, 9.388, 18.928], [7.445, 9.136, 23.27], [3.664, 2.144, 21.879], [10.026, 7.371, 20.153], [8.915, 5.639, 21.882], [6.191, 2.136, 21.684], [8.589, 0.386, 23.692], [10.249, 1.758, 17.944], [9.129, 2.92, 16.524], [2.197, 9.14, 23.274], [8.992, 5.629, 19.414], [3.34, 3.894, 23.694], [5.138, 0.444, 19.966], [5.012, 3.696, 19.998], [8.589, 3.885, 23.691], [4.779, 3.895, 22.167], [8.594, 7.388, 23.698], [7.442, 2.136, 23.268], [0.862, 5.796, 17.294], [5.165, 2.125, 17.936], [7.544, 7.062, 15.753], [2.194, 2.143, 23.27], [3.818, 0.434, 18.283], [0.898, 3.893, 23.643], [8.916, 9.136, 21.881], [3.659, 7.562, 18.305], [6.705, 4.586, 16.579], [10.033, 7.388, 22.173], [10.029, 3.888, 22.168], [0.945, 9.131, 21.69], [7.444, 5.637, 23.27], [1.644, 7.095, 18.714], [0.768, 8.826, 19.523], [3.346, 7.395, 23.7], [0.808, 2.444, 19.469], [9.013, 9.052, 15.12], [7.649, 0.271, 19.868], [3.921, 5.512, 18.756], [6.193, 9.134, 21.686], [6.152, 7.388, 23.644], [3.666, 3.575, 18.334], [2.768, 1.941, 19.321], [6.148, 3.891, 23.642], [2.194, 5.643, 23.273], [10.276, 9.43, 17.814], [0.941, 2.136, 21.686], [10.122, 3.969, 20.092], [2.072, 2.538, 15.462], [6.192, 5.638, 21.685], [0.149, 2.246, 15.495], [0.942, 5.637, 21.688], [10.366, 0.344, 19.983], [2.812, 1.224, 16.735], [3.34, 0.394, 23.692], [8.914, 2.135, 21.878], [6.364, 9.606, 14.984], [0.903, 7.387, 23.649], [0.898, 0.392, 23.643], [7.833, 9.288, 17.848], [5.862, 5.667, 19.555], [4.885, 7.549, 20.036], [10.03, 0.387, 22.168], [7.415, 7.06, 19.633], [5.805, 3.273, 15.507], [5.712, 6.747, 17.658], [9.558, 6.837, 17.814], [1.495, 4.593, 15.613], [3.911, 3.869, 16.146], [7.544, 8.405, 14.367], [8.022, 4.351, 13.31], [4.983, 9.237, 17.991], [2.698, 0.274, 12.1], [6.304, 3.943, 13.941], [0.524, 5.71, 14.295], [9.08, 8.314, 16.862], [7.432, 2.101, 15.374], [9.268, 4.536, 14.602], [2.836, 6.748, 16.582], [5.139, 6.192, 15.12], [2.353, 6.153, 13.926], [6.369, 0.824, 14.391], [8.974, 0.369, 18.559], [4.946, 1.674, 14.928], [0.184, 6.858, 15.594], [7.404, 4.335, 19.407], [3.368, 5.652, 15.265]]}, "structure_after_r2SCAN": {"cell_angstrom": [10.5, 10.5, 29.0], "elements": "Si O O Si O O Si O O O O O O O O O O O Si Si O Si O O O O Si Si O O Si O O Si Si O Si O Si Si O O O O Si Si O O O O O O O Si Si O O O Si Si Si O O Si O O O Si O O O Si O Hf Hf O Hf O O O Hf O O Hf O O O O O O Hf Hf Hf O O O O Hf O Hf Hf O O Hf Hf O O Hf O Hf Hf O Hf O Hf O Hf O O O O O Hf O O Hf O O O Hf O O O O O O O O O O O Hf O Hf O Ti O O O O Ti Ti O O O Ti Ti O O O O O Ti Ti O O O Ti", "tags": "110110010111001001101111011001000100010100000111100100100011011010001010111222122112212221121211222211121221122221121111221122121121211221221112111111111111111111111111", "positions_angstrom": [[2.79, 9.577, 11.049], [3.557, 6.947, 9.595], [6.627, 9.704, 5.443], [9.509, 1.741, 11.76], [7.598, 6.008, 12.4], [6.718, 4.893, 7.637], [4.509, 2.993, 8.35], [5.903, 2.884, 9.157], [7.6, 8.615, 7.735], [2.468, 2.525, 13.523], [5.141, 6.191, 11.497], [6.881, 9.882, 10.129], [5.556, 5.339, 5.3], [1.045, 4.351, 5.96], [3.944, 9.851, 9.939], [8.348, 3.036, 8.3], [1.243, 9.675, 5.574], [7.226, 4.769, 10.238], [0.832, 5.879, 11.094], [0.204, 8.68, 6.35], [3.283, 8.221, 11.814], [7.212, 10.212, 11.691], [0.353, 1.445, 12.603], [0.571, 7.053, 10.019], [4.457, 6.346, 7.419], [8.647, 2.988, 12.35], [3.644, 6.761, 11.189], [7.862, 9.688, 6.52], [9.864, 2.401, 6.263], [0.331, 4.519, 10.403], [4.021, 10.445, 8.46], [7.293, 3.114, 5.852], [2.915, 6.08, 5.326], [0.719, 3.042, 9.897], [3.371, 5.82, 8.482], [4.822, 3.277, 6.77], [7.117, 3.914, 8.88], [8.663, 0.394, 11.796], [1.555, 5.878, 6.216], [6.722, 6.117, 11.028], [3.652, 4.265, 8.899], [3.831, 10.454, 5.339], [1.917, 5.953, 7.797], [3.85, 1.557, 8.549], [6.113, 4.17, 6.298], [1.917, 1.708, 12.242], [7.032, 7.296, 9.979], [0.005, 6.083, 12.475], [6.219, 0.729, 12.485], [1.891, 1.73, 6.192], [5.171, 9.845, 7.478], [1.97, 2.497, 10.807], [8.015, 0.734, 7.008], [0.844, 2.901, 6.697], [6.217, 6.262, 16.23], [9.223, 9.119, 5.842], [2.683, 10.059, 7.624], [0.941, 3.118, 8.31], [0.245, 8.561, 9.537], [7.666, 8.651, 9.375], [2.395, 0.167, 6.137], [2.424, 5.713, 11.441], [7.293, 8.824, 12.552], [8.362, 2.306, 6.829], [1.319, 9.475, 10.348], [4.749, 7.971, 5.42], [0.517, 7.113, 5.959], [4.431, 6.442, 5.805], [9.193, 8.809, 9.903], [0.293, 8.938, 7.957], [9.971, 2.067, 10.24], [5.069, 9.499, 5.879], [9.596, 4.645, 17.531], [6.378, 2.252, 19.463], [6.348, 9.132, 19.419], [3.564, 9.252, 21.837], [4.681, 7.504, 22.126], [6.046, 0.501, 23.598], [1.584, 4.074, 18.126], [3.562, 5.757, 21.838], [4.679, 0.503, 22.123], [7.783, 1.995, 17.947], [2.52, 9.506, 18.878], [7.345, 9.246, 23.227], [3.564, 2.255, 21.836], [9.929, 7.498, 20.108], [8.814, 5.75, 21.838], [6.09, 2.247, 21.64], [8.489, 0.497, 23.649], [10.13, 1.878, 17.902], [9.021, 3.06, 16.485], [2.096, 9.251, 23.231], [8.89, 5.754, 19.379], [3.24, 4.004, 23.65], [5.032, 0.548, 19.918], [4.907, 3.808, 19.958], [8.489, 3.995, 23.648], [4.678, 4.005, 22.124], [8.494, 7.498, 23.655], [7.341, 2.246, 23.224], [0.769, 5.916, 17.255], [5.063, 2.237, 17.908], [7.449, 7.209, 15.727], [2.093, 2.253, 23.226], [3.719, 0.547, 18.244], [0.797, 4.003, 23.6], [8.815, 9.246, 21.837], [3.561, 7.672, 18.269], [6.663, 4.698, 16.488], [9.933, 7.498, 22.129], [9.929, 3.998, 22.124], [0.844, 9.242, 21.646], [7.344, 5.747, 23.227], [1.549, 7.207, 18.673], [0.67, 8.951, 19.482], [3.245, 7.505, 23.657], [0.702, 2.556, 19.417], [8.904, 9.221, 15.08], [7.543, 0.395, 19.825], [3.815, 5.616, 18.708], [6.092, 9.244, 21.642], [6.052, 7.498, 23.6], [3.568, 3.682, 18.271], [2.658, 2.058, 19.28], [6.047, 4.001, 23.598], [2.093, 5.753, 23.23], [10.196, 9.566, 17.771], [0.84, 2.247, 21.642], [10.015, 4.08, 20.042], [1.98, 2.68, 15.424], [6.091, 5.748, 21.642], [0.058, 2.413, 15.471], [0.842, 5.747, 21.644], [10.264, 0.465, 19.936], [2.727, 1.389, 16.705], [3.239, 0.504, 23.648], [8.813, 2.246, 21.834], [6.252, 9.78, 14.941], [0.802, 7.498, 23.605], [0.798, 0.503, 23.599], [7.752, 9.393, 17.817], [5.755, 5.775, 19.518], [4.78, 7.661, 19.986], [9.929, 0.497, 22.124], [7.304, 7.174, 19.596], [5.723, 3.446, 15.379], [5.617, 6.83, 17.611], [9.472, 6.97, 17.778], [1.422, 4.746, 15.542], [3.825, 4.002, 16.078], [7.433, 8.562, 14.36], [8.014, 4.428, 13.259], [4.889, 9.346, 17.943], [2.717, 0.3, 12.102], [6.245, 4.066, 13.809], [0.446, 5.864, 14.26], [9.02, 8.45, 16.817], [7.348, 2.25, 15.284], [9.196, 4.679, 14.588], [2.747, 6.882, 16.54], [5.068, 6.292, 15.072], [2.263, 6.36, 13.906], [6.282, 0.977, 14.307], [8.864, 0.491, 18.52], [4.865, 1.845, 14.845], [0.082, 7.007, 15.56], [7.301, 4.454, 19.356], [3.28, 5.801, 15.221]]}, "run_times": ["melt and quench of 2 cells with the learned potential PET-MAD, 64 runs (168 atoms): 2,288 to 5,323 s each on 4 vCPUs (AMD EPYC, Intel Xeon).", "r²SCAN relaxation, 128 runs (168 atoms): 71 to 881 s each on 16 vCPUs (AMD EPYC, Intel Xeon).", "HSE06 single point, 4 runs (168 atoms): 429 to 846 s each on 16 vCPUs (AMD EPYC, Intel Xeon)."]}